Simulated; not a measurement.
{"formula": "Cu(NO3)2", "space_group": "P-1", "property": "lattice thermal conductivity", "of": {"temperature_K": 300}, "method": {"name": "the phonons' Boltzmann equation with three-phonon, four-phonon and isotope scattering but none by spins, and wave-like tunnelling between branches, on forces from r²SCAN+rVV10", "program": "The DFT code, phono3py 4.13 and FourPhonon 1.3, with our own scripts for the force constants", "known_error": "In our test of r²SCAN+rVV10 near 300 K on 14 crystals of layers or chains, and none of molecules, it was typically a factor of 1.4 from the measured value, and mostly too high. None of those was a metal or a magnet, or held hydrogen."}, "notes": ["The crystal is taken as perfectly ordered, and any mixing of its elements on one kind of site, as in a solid solution, would usually lower the conductivity, and greatly if their masses differ widely.", "The conductivity is a mean over directions, for the perfect lattice as it is at 0 K, whether or not that survives to this temperature.", "The force constants were fitted to the forces in 158 randomly displaced supercells, with Born charges found by perturbation theory with PBEsol+U, on the crystal as relaxed in that, with a U of 7 eV on Cu.", "Across weak bonds the value is the least sure: in three layered crystals, other random supercells moved it by 11 to 24%, and the ratio of the best direction to the worst by up to 37%.", "The forces are those of the ferromagnetic state that was calculated, at 0 K. Heat that the spins carry is left out, and so is their scattering of phonons. That scattering would lower the lattice's part, above all where the spins are disordered. In our test at 300 K, MnF₂, MnO and MnTe, and NiO and Fe₂O₃ with a U, came out at 0.7 to 1.4 times their measured conductivities, but Cr₂O₃ at 3.4 times.", "The strongest bonds set the cubic forces' share, which says little of a loosely held atom.", "The carriers' medians are weighted by the heat that each mode carries, and that of the free path needn't be the product of the other two. These medians follow whichever modes still carry the heat, so more scattering can raise them.", "The carriers' speed along a direction is only its part that way, and the figures that name no direction are of the mean.", "Branches are counted from the lowest at each wavevector.", "The phonons' mesh has 1,089 wavevectors, and a listed mode's share of the heat is that of all its equivalent wavevectors together. The modes nearest Γ also stand for the longer waves that the mesh misses, so their shares, and those of the lowest frequencies, depend on the mesh. The four-phonon rates are sampled at random, so the lifetime and share of a mode that is scattered mostly that way can be far off.", "Tunnelling between branches is in the conductivity, and is left out of the shares of the heat and of the medians.", "An element's sites are numbered in the order in which the structure lists them.", "The heat capacity and the diffusivity too are the vibrations' alone.", "Wavevectors q are in the reciprocal axes of the conventional cell.", "The remaining notes are on the crystal's structure and ground state.", "Without a U, the gap in r²SCAN+rVV10 of a compound with moments on an open d shell can be several times too narrow.", "r²SCAN+rVV10 can choose the wrong magnetic order, or give one to a crystal that really has none."], "caution": "The crystal's structure or ground state is in some doubt; see the notes after the results.", "structure": {"cell": {"a": 4.523, "b": 4.753, "c": 4.955, "alpha": 93.61, "beta": 90.5, "gamma": 117.87}, "sites": [["Cu", "1a", 0, 0, 0], ["N", "2i", 0.3404, 0.6728, 0.7631], ["O", "2i", 0.0661, 0.6841, 0.7661], ["O", "2i", 0.3398, 0.4144, 0.7466], ["O", "2i", 0.3901, 0.066, 0.2283]], "relaxed_in": "r²SCAN+rVV10", "starting_structure": "a calculated one from the Alexandria database"}, "values": {"conductivity_W_per_m_K": 3.7, "conductivity_by_axis_W_per_m_K": {"a": 7.0, "b": 3.5, "c": 1.2}, "principal_conductivities_W_per_m_K": [1.2, 2.8, 7.0], "isotopically_pure_conductivity_W_per_m_K": 3.7, "conductivity_in_100_nm_grains_W_per_m_K": 3.0, "conductivity_by_axis_within_one_100_nm_grain_W_per_m_K": {"a": 5.6, "b": 2.9, "c": 1.0}, "frequency_below_which_heat_is_carried_in_100_nm_grains_cm-1": {"50%": 71, "90%": 177}, "percent_of_heat_by_the_lowest_three_branches_in_100_nm_grains": 83, "lattice_thermal_diffusivity_mm2_per_s": 1.5, "isochoric_heat_capacity_MJ_per_m3_K": 2.43, "heat_carriers": {"median_free_path_nm": 14, "median_speed_km_per_s": 2.8, "median_lifetime_ps": 4.5, "percent_of_heat_capacity_that_carries_half_the_heat": 1.6}, "heat_carriers_along_the_best_direction": {"median_speed_km_per_s": 2.8, "median_lifetime_ps": 4.2, "percent_of_heat_capacity_that_carries_half_the_heat": 1.1}, "heat_carriers_along_the_worst_direction": {"median_speed_km_per_s": 1.4, "median_lifetime_ps": 5.8, "percent_of_heat_capacity_that_carries_half_the_heat": 0.57}, "frequency_below_which_heat_is_carried_cm-1": {"50%": 63, "90%": 158}, "percent_of_heat_by_frequency_cm-1": {"0 to 50": 35, "50 to 75": 24, "75 to 100": 18, "100 to 125": 8, "125 to 150": 4, "150 to 175": 2, "175 to 200": 2, "200 to 225": 1, "over 225": 5}, "percent_of_heat_by_branch": {"1": 20, "2": 29, "3": 37, "4": 2, "5": 2, "6": 2, "7 to 27": 9}, "modes_that_carry_the_most_heat": [{"branch": 3, "at": "q = (1/11, −1/11, 0)", "equivalent_wavevectors": 2, "frequency_cm-1": 48, "speed_km_per_s": 6.4, "lifetime_ps": 20, "percent_of_heat": 3.3}, {"branch": 3, "at": "q = (1/11, 0, 0)", "equivalent_wavevectors": 2, "frequency_cm-1": 47, "speed_km_per_s": 6.4, "lifetime_ps": 19, "percent_of_heat": 3.2}, {"branch": 3, "at": "q = (1/11, 0, −1/9)", "equivalent_wavevectors": 2, "frequency_cm-1": 51, "speed_km_per_s": 5.9, "lifetime_ps": 15, "percent_of_heat": 2.0}, {"branch": 3, "at": "q = (1/11, −1/11, 1/9)", "equivalent_wavevectors": 2, "frequency_cm-1": 49, "speed_km_per_s": 6.0, "lifetime_ps": 14, "percent_of_heat": 1.9}, {"branch": 3, "at": "q = (1/11, 0, 1/9)", "equivalent_wavevectors": 2, "frequency_cm-1": 49, "speed_km_per_s": 5.9, "lifetime_ps": 10, "percent_of_heat": 1.3}, {"branch": 3, "at": "q = (−1/11, 1/11, 1/9)", "equivalent_wavevectors": 2, "frequency_cm-1": 52, "speed_km_per_s": 5.6, "lifetime_ps": 11, "percent_of_heat": 1.3}, {"branch": 3, "at": "q = (0, 1/11, 0)", "equivalent_wavevectors": 2, "frequency_cm-1": 33, "speed_km_per_s": 4.5, "lifetime_ps": 14, "percent_of_heat": 1.2}, {"branch": 2, "at": "q = (1/11, 0, 0)", "equivalent_wavevectors": 2, "frequency_cm-1": 26, "speed_km_per_s": 3.7, "lifetime_ps": 19, "percent_of_heat": 1.1}], "heat_capacity_weighted_anharmonic_linewidth_percent_of_frequency": 2.9, "cubic_forces_at_classical_thermal_displacements_percent_of_harmonic": 13, "four_phonon_percent_of_heat_carrying_phonons_scattering": 18, "tunnelling_percent_of_conductivity": 6}, "ground_state": {"method": "r²SCAN+rVV10", "program": "dft", "energy_above_hull_meV_per_atom": 7, "magnetic_order": "ferromagnetic", "kind_of_order_is_decided_in_this_method": false}, "notes_on_the_results": {"notes": ["The direction of the lowest principal value lies 4° from c.", "The conductivity would be 23% higher without four-phonon scattering, and 2% lower in the relaxation-time approximation.", "Our own correction for the longest sound waves, which phono3py's mesh samples poorly, gives 10% of the conductivity.", "The grains' walls are taken to scatter every phonon. The conductivity in grains includes 0.21 W/(m K) of tunnelling, which was calculated again with the walls' scattering added to the modes' widths. The values by axis within one grain include tunnelling.", "Tunnelling isn't calculated again for the mean values without four-phonon scattering and with one isotope of each element, but is held at 0.21 W/(m K).", "By the fitted force constants, the lowest optical mode at Γ is 126 cm⁻¹, with 81% of its kinetic energy on O (32% on O1 and 25% on O2) and 19% on N; and the lowest mode of the waves that double the cell, at q = (0, 0, 1/2), is 37 cm⁻¹, with 49% of its kinetic energy on O (17% on O3 and 17% on O1), 37% on Cu and 14% on N. Under 40 cm⁻¹ the fit can be off by tens of cm⁻¹, and can hide a weak instability. A mode can be low because its atoms are heavy, so these shares needn't show which atom is held most loosely.", "A separate calculation of its harmonic spectrum, by frozen waves, found no imaginary mode at its own wavevectors.", "The remaining notes are on the crystal's structure and ground state.", "The crystal lies 7 meV per atom above another structure of this formula, one from the Materials Project in space group Pmn2_1.", "The magnetic order is undecided, since the lowest states are too close to rank with confidence."]}, "run_times": {"this_property": ["Drawing of randomly displaced supercells: 1 s on 4 vCPUs (AMD EPYC).", "r²SCAN+rVV10 single point, 162 runs (spin-polarised): from 5 s (27 atoms, 3×3×3 k-mesh) to 72 s (45 atoms, 16 k-points) on 16 vCPUs, summing to 35 min.", "PBEsol+U single point, 4 runs (9 atoms, spin-polarised): from 6 s (48 k-points, light settings) to 13 s (120 k-points) on 4 vCPUs (Intel Xeon), summing to 36 s.", "PBEsol+U search for the lowest filling of the orbitals, 2 runs (9 atoms, 36 k-points, spin-polarised, light settings): 4 to 9 s each on 4 vCPUs.", "PBEsol+U relaxation, 3 runs (9 atoms, spin-polarised): from 5 s (100 k-points, 2 steps) to 18 s (120 k-points, 12 steps) on 16 vCPUs, summing to 37 s.", "PBEsol+U single point with band energies, 3 runs (9 atoms, 384 k-points, spin-polarised): from 11 s (bands at 45 k-points) to 14 s (bands at 324 k-points) on 16 vCPUs, summing to 37 s.", "PBEsol+U DFPT permittivity and Born charges with their ground state (9 atoms, 252 k-points, further k-points of its own for the field's response, spin-polarised): 18 s on 16 vCPUs (AMD EPYC).", "phono3py and FourPhonon, phonon Boltzmann transport with three-phonon scattering and randomly sampled four-phonon processes, after a fit of force constants to given forces (9 atoms, 1,089 three-phonon q-points): 13 min on 16 vCPUs (AMD EPYC).", "Together these used 13 vCPU-hours."]}}